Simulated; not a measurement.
{"formula": "CsNaHgSe", "space_group": "P4/nmm", "property": "effective masses", "method": {"name": "r²SCAN+rVV10 without spin–orbit coupling or phonons, as the bare bands' conductivity masses, averaged over each edge's carriers at 300 K", "program": "The DFT code and BoltzTraP2 26.3.1"}, "notes": ["A carrier's mass is the harmonic mean over directions.", "The distance to the next band is the least at one k-point, among the states within 0.1 eV of the edge.", "Spin–orbit coupling on its heavy atoms can change the masses markedly.", "Spin–orbit coupling splits a degenerate valence top, and can make the holes' density-of-states mass lighter.", "Values are capped at 50 mₑ. A heavier mass is only rough, and the interpolation's noise can make it far too light.", "The remaining notes are on the crystal's structure and ground state.", "With spin–orbit coupling a gap in r²SCAN+rVV10 is usually too narrow, so it needn't be nearer the real one than the gap without."], "caution": "Some of these results are doubtful; see the notes after them.", "values": {"electron_mass_mₑ": 0.31, "electron_masses_by_direction_mₑ": {"in the ab plane": 0.24, "along c": 0.76}, "electron_density_of_states_mass_mₑ": 0.62, "effective_density_of_conduction_states_at_300_K_per_cm3": 1.2e+19, "conduction_bottom_at": "M", "distance_to_the_next_conduction_band_eV": 0.0, "hole_mass_mₑ": 2.0, "hole_masses_by_direction_mₑ": {"in the ab plane": 1.4, "along c": "over 50"}, "hole_density_of_states_mass_mₑ": 4.5, "effective_density_of_valence_states_at_300_K_per_cm3": 2.4e+20, "valence_top_at": "Z", "distance_to_the_next_valence_band_eV": 0.0}, "structure": {"origin_choice": 2, "cell": {"a": 4.812, "c": 11.62}, "sites": [["Cs", "2c", 0.25, 0.25, 0.2475], ["Na", "2a", 0.75, 0.25, 0], ["Hg", "2b", 0.75, 0.25, 0.5], ["Se", "2c", 0.25, 0.25, 0.8586]], "relaxed_in": "r²SCAN+rVV10", "starting_structure": "a calculated one from the Alexandria database"}, "ground_state": {"method": "r²SCAN+rVV10", "program": "dft", "energy_above_hull_meV_per_atom": 99, "magnetic_order": "none"}, "notes_on_the_results": {"notes": ["Two bands meet at the conduction bottom, to within 5 meV.", "Holes, whose edge lies at Z: 1.37 mₑ in the ab plane and 100 along c, with a harmonic mean of 2.04. Their density-of-states mass, with all bands and valleys, is 4.54 mₑ. Two bands meet at the edge, to within 5 meV.", "The gap of these bands, 0.11 eV, is well under HSE06's with spin–orbit coupling, 0.19, so a light band's mass is probably too light.", "The remaining notes are on the crystal's structure and ground state.", "In r²SCAN+rVV10, a gap as narrow as this crystal's is often half the real one, or less.", "Spin–orbit coupling takes the ground state's density of states at the Fermi level from 0.00 to 0.08 per eV per atom."], "on_the_method": {"known_error": "These bands' gap is far from HSE06's, which our tests don't cover, and a light band's mass can then be off by a factor of two or more."}}, "run_times": {"this_property": ["r²SCAN+rVV10 single point with band energies, 2 runs (8 atoms, 100 k-points): 8 s (bands at 2 k-points) and 10 s (bands at 30 k-points) on 4 vCPUs (Intel Xeon).", "r²SCAN+rVV10 single point with band energies, 5 runs (8 atoms, 100 k-points): from 10 s (bands at 250 k-points) to 31 s (bands at 320 k-points) on 16 vCPUs (Intel Xeon), summing to 78 s.", "BoltzTraP2, band interpolation and Boltzmann transport (8 atoms, 7 bands, 652 irreducible k-points): 20 s on 4 vCPUs (AMD EPYC).", "Together these used 23 vCPU-minutes."]}}